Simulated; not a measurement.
{"formula": "ScPtAu2", "space_group": "I4/mmm", "property": "Bader charges", "method": {"name": "r²SCAN, with Bader's analysis of the density", "program": "our DFT code", "known_error": "In our tests on over 100 crystals, our DFT code's and VASP's mean charges of an element differed by 0.01 e in the median, and by about 0.3 e at most, in perchlorates, where our DFT code's match a calculation with all the electrons."}, "notes": ["A Bader charge is not an oxidation state: in a salt it's usually smaller, and in an alloy it also counts how the atoms share the space.", "Our own script averages the atoms' charges, and gives any maximum of the density on a bond between two like atoms of a non-metal or metalloid to those atoms.", "Electrons between the atoms, as in an electride, count as an atom's unless the density has a maximum there.", "The values leave out spin–orbit coupling."], "structure": {"cell": {"a": 3.969, "c": 8.67}, "sites": [["Sc", "2a", 0, 0, 0], ["Pt", "2b", 0, 0, 0.5], ["Au", "4d", 0, 0.5, 0.25]], "relaxed_in": "r²SCAN", "starting_structure": "a calculated one from the Alexandria database"}, "values": {"mean_charges_e": {"Sc": 1.72, "Pt": -0.78, "Au": -0.47}, "mean_basin_volumes_Å3": {"Sc": 9.8, "Pt": 20.3, "Au": 19.1}}, "ground_state": {"method": "r²SCAN", "program": "our DFT code", "energy_above_hull_meV_per_atom": 47, "magnetic_order": "none"}, "run_times": {"this_property": ["Our DFT code, r²SCAN single point with Bader charges (4 atoms, 3,200 k-points): 13 s on 4 vCPUs (AMD EPYC)."]}}